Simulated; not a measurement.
{"formula": "BaTiGeO5", "space_group": "C2/c", "property": "band gap", "method": {"name": "HSE06, without phonons or spin–orbit coupling, but for the values that name the coupling", "program": "dft"}, "notes": ["HSE06's band edges were sought on its k-mesh, at points where the ground state's bands lie at or near their edges, and where its own levels pointed to a narrower gap. So a place that symmetry doesn't fix is usually taken from those bands, and is only rough.", "Coordinates of k are in the reciprocal axes of the conventional cell."], "structure": {"cell": {"a": 6.971, "b": 9.321, "c": 7.29, "beta": 113.1}, "sites": [["Ba", "4e", 0, 0.3322, 0.25], ["Ti", "4a", 0, 0, 0], ["Ge", "4e", 0, 0.6919, 0.25], ["O", "4e", 0, 0.0511, 0.25], ["O", "8f", 0.0903, 0.1993, 0.6025], ["O", "8f", 0.1985, 0.4225, 0.9094]], "relaxed_in": "r²SCAN", "starting_structure": "a calculated one from the Alexandria database"}, "values": {"band_gap_eV": 4.26, "gap_type": "indirect", "valence_top_at": "near k = (0.5, 0, −0.42)", "conduction_bottom_at": "Γ", "least_direct_gap_eV": 4.37, "least_direct_gap_at": "Γ", "band_gap_with_spin_orbit_eV": 4.26}, "ground_state": {"method": "r²SCAN", "program": "dft", "energy_above_hull_meV_per_atom": 33, "band_gap_eV": 3.1, "magnetic_order": "none"}, "notes_on_the_results": {"notes": ["Spin–orbit coupling doesn't change the gap in r²SCAN on this structure, and so is taken not to change HSE06's."], "on_the_method": {"known_error": "In our tests on 35 oxides of early transition metals to which it gave over 4 eV, HSE06's gap was always wider than the measured one, mostly an edge of absorption, by 1.0 eV on average."}}, "run_times": {"this_property": ["HSE06 single point with band energies (16 atoms, 24 k-points, bands at 6 k-points): 17 s on 16 vCPUs (AMD EPYC).", "r²SCAN+SOC single point with band energies (16 atoms, 45 k-points, with a search for the band edges over many further k-points): 20 s on 16 vCPUs (AMD EPYC).", "Together these used 9.9 vCPU-minutes.", "Of these, the runs added for a study of the band edges with spin–orbit coupling (methods run: r²SCAN+SOC) used 5.3 vCPU-minutes.", "A calculation may also rest on runs that weren't added for it."]}}